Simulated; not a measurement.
{"formula": "BaPbSn", "space_group": "P3m1", "property": "effective masses", "method": {"name": "r²SCAN without spin–orbit coupling or phonons, as the bare bands' conductivity masses, averaged over each edge's carriers at 300 K", "program": "The DFT code and BoltzTraP2 26.3.1", "known_error": "In our tests on two lead chalcogenides, of whose gaps spin–orbit coupling takes much, masses without it were about four times the measured ones or more."}, "notes": ["A carrier's mass is the harmonic mean over directions.", "The distance to the next band is the least at one k-point, among the states within 0.1 eV of the edge.", "Coordinates of k are in the reciprocal axes of the conventional cell.", "The remaining notes are on the crystal's structure and ground state.", "Without spin–orbit coupling, the gap in r²SCAN of a compound of Pb, Bi or Po can be far wider than the real one, as it is in PbTe and Bi₂Te₃.", "With spin–orbit coupling a gap in r²SCAN is usually too narrow, so it needn't be nearer the real one than the gap without."], "caution": "Some of these results are doubtful; see the notes after them.", "values": {"electron_mass_mₑ": 0.083, "electron_masses_by_direction_mₑ": {"in the ab plane": 0.06, "along c": 0.4}, "electron_density_of_states_mass_mₑ": 0.76, "effective_density_of_conduction_states_at_300_K_per_cm3": 1.7e+19, "conduction_bottom_at": "near k = (0.07, 0.07, 0.5)", "distance_to_the_next_conduction_band_eV": 0.48, "hole_mass_mₑ": 0.1, "hole_masses_by_direction_mₑ": {"in the ab plane": 0.087, "along c": 0.18}, "hole_density_of_states_mass_mₑ": 0.71, "effective_density_of_valence_states_at_300_K_per_cm3": 1.5e+19, "valence_top_at": "near k = (0.15, 0, 0.28)", "distance_to_the_next_valence_band_eV": 0.88}, "structure": {"cell": {"a": 4.82, "c": 5.527}, "sites": [["Ba", "1a", 0, 0, 0], ["Pb", "1b", "1/3", "2/3", 0.3974], ["Sn", "1c", "2/3", "1/3", 0.6171]], "relaxed_in": "r²SCAN", "starting_structure": "a calculated one from the Alexandria database"}, "ground_state": {"method": "r²SCAN", "program": "dft", "energy_above_hull_meV_per_atom": 7, "magnetic_order": "none"}, "notes_on_the_results": {"notes": ["Spin–orbit coupling, which is left out, takes much of HSE06's gap, so the real masses may be far from these, and even several times lighter.", "With spin–orbit coupling HSE06 leaves little or no gap, so the real crystal may be a semimetal without these band edges."]}, "run_times": {"this_property": ["r²SCAN single point with band energies, 7 runs (3 atoms, 243 k-points): from 7 s (bands at 1 k-point) to 50 s (bands at 320 k-points) on 4 vCPUs (Intel Xeon), summing to 2.7 min.", "BoltzTraP2, band interpolation and Boltzmann transport (3 atoms, 3 bands, 779 irreducible k-points): 46 s on 4 vCPUs (AMD EPYC).", "Together these used 14 vCPU-minutes."]}}